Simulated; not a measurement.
{"formula": "SrAgGaSn2", "space_group": "I-4m2", "property": "orbital make-up of the electronic states", "method": {"name": "r²SCAN, with Löwdin's projections of the states", "program": "our DFT code", "known_error": "In our tests on 61 crystals, our DFT code and VASP agreed within 0.05 eV on a centre and 1 point on a share nine times in ten, but another choice of orbitals often changes a share by 10 to 60% of itself, and typically moves a centre by 0.1 eV, or by 0.3 for an early metal's d and 0.7 for a metal's p."}, "notes": ["Our DFT code projects the states on free atoms' orbitals, made orthogonal by Löwdin's method, and our own script averages over energy, so counts and shares are approximate.", "A shell's centre is the mean energy of the middle 80% of its filled states, over all its element's atoms, and its marks are the means around their 10% and 90% points. Its count includes its share of the bonds, so a formally empty shell has one too.", "Energies are from the Fermi level, and states are counted down to −12 eV, or −17 for Ga 4s, Ga 4p, Sn 5s and Sn 5p. A shell may have gaps between its marks, so its centre is a mean and needn't be a level. Weight in a distant band can pull a mark far out, and the centre too.", "Densities of states are of both spins, and are converged to about 5%, except beside narrow peaks and in dips. Those at the Fermi level are averaged over about 0.1 eV, so beside a steep edge they take in its tail.", "The rest of the states lies in shells that aren't named, such as most elements' outer s, or in no orbital, as between the atoms. Most metals' empty p shells aren't projected on, so their neighbours' counts and shares take in part of that weight.", "The empty d shell of Sr is projected on for the shares, and not for the counts.", "The d shell of Sr is wide enough to take in part of the neighbours' states, so its weight at the Fermi level can be too high.", "These states are calculated without spin–orbit coupling, which would split Sn 5p.", "The remaining notes are on the crystal's structure and ground state.", "r²SCAN puts grey tin, the reference for Sn, about 0.1 eV per atom too far below white tin, the metal (against the real difference in Mehl et al., arXiv:2010.07168). So a metal's formation energy can be about 0.1 eV too high for each Sn atom, as our fit to measured intermetallics also finds, with a wide scatter. That changes its energy above the hull only where elemental Sn is a competing phase."], "structure": {"cell": {"a": 4.796, "c": 11.382}, "sites": [["Sr", "2a", 0, 0, 0], ["Ag", "2c", 0, 0.5, 0.25], ["Ga", "2d", 0, 0.5, 0.75], ["Sn", "4e", 0, 0, 0.3762]], "relaxed_in": "r²SCAN", "starting_structure": "a calculated one from the Alexandria database"}, "values": {"filled_shells": {"Ag 4d": {"electrons_per_atom": 9.8, "centre_eV": -5.26, "lower_mark_eV": -5.9, "upper_mark_eV": -4.3}, "Ga 4s": {"electrons_per_atom": 1.3, "centre_eV": -6.31, "lower_mark_eV": -9.8, "upper_mark_eV": -1.3}, "Ga 4p": {"electrons_per_atom": 2.2, "centre_eV": -3.82, "lower_mark_eV": -8.6, "upper_mark_eV": -1.0}, "Sn 5s": {"electrons_per_atom": 1.4, "centre_eV": -7.91, "lower_mark_eV": -9.9, "upper_mark_eV": -3.0}, "Sn 5p": {"electrons_per_atom": 3.2, "centre_eV": -3.02, "lower_mark_eV": -6.8, "upper_mark_eV": -0.7}}, "states_at_the_fermi_level_per_eV_per_atom": 0.24, "mean_states_per_eV_per_atom_in_ranges_from_the_fermi_level": {"−1.5 to 0 eV": 0.34, "−0.3 to 0 eV": 0.27, "0 to 0.3 eV": 0.25, "0 to 1.5 eV": 0.37}, "shares_at_the_fermi_level_percent": {"Sn 5p": 46, "Ga 4p": 13, "Sr 4d": 13, "Ga 4s": 10, "Sn 5s": 5, "Ag 4d": 4, "the rest": 10}, "states_at_the_fermi_level_per_eV_per_atom_of_its_element": {"Sr 4d": 0.15, "Ag 4d": 0.043, "Ga 4s": 0.12, "Ga 4p": 0.15, "Sn 5s": 0.032, "Sn 5p": 0.27}}, "ground_state": {"method": "r²SCAN", "program": "our DFT code", "energy_above_hull_meV_per_atom": 62, "magnetic_order": "none"}, "notes_on_the_results": {"notes": ["Within 1.5 eV of the Fermi level the density of states, per eV and atom and averaged over about 0.1 eV, is highest (0.53) at +0.65 eV. Within 1.5 eV of the Fermi level it is lowest (0.21) at −0.05 eV."]}, "run_times": {"this_property": ["Our DFT code, r²SCAN single point with density of states, 2 runs (5 atoms, 8×8×8 k-mesh, 15×15×15 k-mesh for the density of states): 69 to 71 s each on 4 vCPUs (AMD EPYC).", "Of these, the runs added for the analysis of the shells (methods run: r²SCAN) used 4.6 vCPU-minutes.", "Of these, the runs added for the analysis of the Fermi level (methods run: r²SCAN) used 4.7 vCPU-minutes.", "A calculation may also rest on runs that weren't added for it."]}}